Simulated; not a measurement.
{"formula": "Pt3Zn", "space_group": "Cmmm", "property": "relaxed structure and formation energy", "method": {"name": "r²SCAN", "program": "our DFT code", "known_error": "On alloys and other crystals with few anions or none in our tests, it missed measured formation enthalpies by 0.05 eV per atom and volumes by 1.5% on average. Its competing phases and elements may have used any of our builds. Put on one zero, their energies agreed within 0.13 meV per atom in nine of ten, but about one magnetic run in fifty ended in another state."}, "notes": ["A learned potential took the relaxation's first steps, and DFT finished it. No distortion of lower symmetry was looked for, except any that an order of spins or orbitals brings, so the crystal may be unstable against one.", "The values with spin–orbit coupling rest on a further run, with no atom moved. All the others leave it out. In our tests on six compounds, our DFT code and VASP differed by 0.01 eV per atom on average in the coupling's effect on the formation energy.", "The hull is built from a list of measured and predicted phases of these elements, in the same method. Most of those were relaxed by a learned potential and then loosely by DFT, which in a few left the potential's cell as it was.", "In our tests the cohesive energies of 22 transition metals missed by 0.4 eV per atom on average, and a compound carries its elements' errors in proportion.", "The states at the Fermi level are averaged over about 0.1 eV.", "A label such as Pt1 counts that element's sites, in the structure's order.", "The formation energy is relative to fcc Pt and hcp Zn."], "values": {"formation_energy_eV_per_atom": -0.366, "energy_above_hull_meV_per_atom": 0, "cohesive_energy_eV_per_atom": 4.99, "band_gap_eV": 0.0, "states_at_fermi_level_per_eV_per_atom": 0.71, "unenhanced_sommerfeld_coefficient_mJ_per_K2_per_mol_of_atoms": 1.67, "density_g_per_cm3": 18.25, "volume_Å3_per_atom": 14.8, "magnetic_order": "none", "formation_energy_with_spin_orbit_eV_per_atom": -0.344, "band_gap_with_spin_orbit_eV": 0.0, "states_at_fermi_level_with_spin_orbit_per_eV_per_atom": 0.69, "dimensions_of_bonding": 3, "is_polar": false, "nearest_neighbours_Å": {"Pt–Pt": 2.74, "Pt–Zn": 2.74}, "neighbours": {"Pt1": "10 Pt (8 at 2.74 and 2 at 2.80 Å) and 2 Zn at 2.80 Å [cuboctahedron]", "Pt2": "8 Pt (4 at 2.74 and 4 at 2.80 Å) and 4 Zn at 2.74 Å [cuboctahedron]", "Zn": "10 Pt (8 at 2.74 and 2 at 2.80 Å) and 2 Zn at 2.80 Å [cuboctahedron]"}, "lowest_mixture_of_other_formulas": [{"formula": "Pt5Zn", "space_group": "Cmmm", "share_of_atoms": 0.6, "formation_energy_eV_per_atom": -0.267, "structure_is_from": "Alexandria"}, {"formula": "Pt5Zn3", "space_group": "Cmmm", "share_of_atoms": 0.4, "formation_energy_eV_per_atom": -0.498, "structure_is_from": "Alexandria"}], "energy_above_that_mixture_meV_per_atom": -7}, "measured": ["Measured on ZnPt3 (Pm-3m): volume 14.75 Å³/atom (diffraction)."], "structure": {"cell": {"a": 5.6, "b": 7.56, "c": 2.797}, "sites": [["Pt", "2a", 0, 0, 0], ["Pt", "4f", 0.25, 0.25, 0.5], ["Zn", "2b", 0.5, 0, 0]], "relaxed_in": "r²SCAN", "before_relaxation": {"source": "a calculated one from the Alexandria database", "space_group": "Cmmm", "cell": {"a": 5.644, "b": 7.689, "c": 2.802}, "sites": [["Pt", "2a", 0, 0, 0], ["Pt", "4f", 0.25, 0.25, 0.5], ["Zn", "2b", 0.5, 0, 0]]}}, "notes_on_the_results": {"notes": ["Another structure of this formula, a measured one (COD 1522607) in space group Pm-3m, lies 1 meV per atom above the crystal, which counts as a tie, and has nearly the same volume.", "The relaxed crystal is itself among the listed phases, one built by analogy with a form of Pt₃Cd.", "No lower state came from starting with parallel spins."]}, "run_times": {"relaxation_and_ground_state": ["The learned potential PET-MAD, first guess at the structure, which DFT may not use (4 atoms): 8 s on 4 vCPUs (AMD EPYC).", "Our DFT code, r²SCAN single point, 4 runs (4 atoms): from 6 s (144 k-points, spin-polarised) to 10 s (600 k-points, spin-polarised, light settings) on 4 vCPUs (Intel Xeon), summing to 32 s.", "Our DFT code, r²SCAN relaxation (4 atoms, 600 k-points, 5 steps): 9 s on 4 vCPUs (Intel Xeon).", "Our DFT code, r²SCAN relaxation (4 atoms, 3,456 k-points, 5 steps): 23 s on 16 vCPUs (Intel Xeon).", "Our DFT code, r²SCAN single point with band energies (4 atoms, 686 k-points, bands at 553 k-points): 14 s on 4 vCPUs (Intel Xeon).", "Our DFT code, r²SCAN single point with density of states (4 atoms, 2,662 k-points): 24 s on 4 vCPUs (Intel Xeon).", "Our DFT code, r²SCAN+SOC single point with density of states (4 atoms, 2,662 k-points): 35 s on 16 vCPUs (Intel Xeon).", "Together these used 21 vCPU-minutes."]}}